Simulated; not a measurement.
{"formula": "Cs2KNbTe4", "space_group": "I-42m", "property": "refractive index and optical absorption", "method": {"name": "r²SCAN+rVV10 by independent particles, moved to HSE06's gap, without excitons, local fields, phonons or spin–orbit coupling", "program": "dft", "known_error": "In our tests on 54 crystals with direct gaps over 1.2 eV, it missed the refractive index measured below the gap by 3% on average, while Abbe numbers were about a quarter too high, and absorption near the edge was often only half the measured."}, "notes": ["If p, d or f levels of Te form a band edge, spin–orbit coupling mixes them, which can shrink the spread between polarisations.", "The onsets share the error of HSE06's gap. In our tests on 150 semiconductors to which it gave 1 to 4 eV, HSE06 missed the measured gap by 0.3 eV on average, and was up to about 1 eV too narrow in ionic ones.", "Coordinates of k are in the reciprocal axes of the conventional cell.", "The remaining notes are on the crystal's structure and ground state.", "The gap in r²SCAN+rVV10 is typically 20 to 30% too narrow, by our tests.", "With spin–orbit coupling a gap in r²SCAN+rVV10 is usually too narrow, so it needn't be nearer the real one than the gap without."], "caution": "Some of these results are doubtful; see the notes after them.", "structure": {"cell": {"a": 9.116, "c": 8.401}, "sites": [["Cs", "4c", 0, 0.5, 0], ["K", "2a", 0, 0, 0], ["Nb", "2b", 0, 0, 0.5], ["Te", "8i", 0.1661, 0.1661, 0.3184]], "relaxed_in": "r²SCAN+rVV10", "starting_structure": "a calculated one from the Open Quantum Materials Database"}, "values": {"refractive_index_at_long_wavelengths": 2.38, "electronic_permittivity": 5.64, "refractive_index_at_589_nm": 2.92, "refractive_index_at_589_nm_by_polarisation": {"across c": 2.9, "along c": 2.97}, "birefringence_at_long_wavelengths": 0.019, "birefringence_at_589_nm": 0.068, "abbe_number": null, "onset_of_direct_absorption_at_1_per_μm_eV": 1.83, "onset_above_band_gap_eV": 0.02, "onset_of_direct_absorption_at_10_per_μm_eV": 2.27, "direct_absorption_at_589_nm_per_μm": 6.5, "efficiency_of_an_ideal_solar_cell_0.5_μm_thick_by_direct_absorption_percent": 25.9}, "ground_state": {"method": "r²SCAN+rVV10", "program": "dft", "energy_above_hull_meV_per_atom": 46, "magnetic_order": "none"}, "notes_on_the_results": {"notes": ["Every transition is moved up by 0.43 eV, which makes the least direct gap 1.81 eV, as in HSE06. That is also its band gap.", "The transition across r²SCAN+rVV10's least direct gap, at the zone-boundary point k = (1, 0, 0), is allowed: its Kane energy 2|p|²/m is 1.11 eV, as a mean over polarisations (1.7 across c and 0.00 along c). That is summed over the 2 transitions within about 0.03 eV of the lowest.", "Some polarisation reaches 1 per μm at 1.82 eV, and at 2.03 eV all of them do, a spread of 0.21 eV. By axis, it is first reached at 1.82 eV across c and 2.03 eV along c.", "Up to 9 eV, the mean ε₂, smoothed by 0.1 eV, has 6 peaks, of which the lowest in energy and the most prominent are 5.5 at 2.8 eV, 7.7 at 3.4 eV, 7.3 at 4.0 eV and 6.5 at 5.5 eV.", "Light of 589 nm lies above the direct gap, so the index there is the real part of a complex one, which we haven't tested and which can change fast with the wavelength. The mean index rises by 0.0843 from 656 to 486 nm, for an Abbe number of 22.8, which doesn't count, since the crystal absorbs at or near those wavelengths.", "Sunlight (AM1.5G) offers 19.4 mA/cm² above the band gap of 1.81 eV, of which a film 500 nm thick on a mirror, with no reflection at its front, absorbs 18.7. With only the radiative loss of a perfect absorber with that gap, a film's efficiency would be 25.9%.", "Spin–orbit coupling, which is left out, narrows the least direct gap by 0.16 eV, and may move the onsets by as much. The absorption at 589 nm could then be much stronger."]}, "run_times": {"this_property": ["HSE06 single point with band energies (8 atoms, 45 k-points, bands at 4 k-points): 43 s on 16 vCPUs (Intel Xeon).", "r²SCAN+rVV10 single point with independent-particle optics (8 atoms, 45 k-points, 115 bands, k·p interpolation between the k-points): 59 s on 4 vCPUs (Intel Xeon).", "r²SCAN+rVV10 single point with independent-particle optics (8 atoms, 45 k-points, 1 k-point for the optics, 21 empty bands): 34 s on 4 vCPUs (Intel Xeon).", "Together these used 18 vCPU-minutes."]}}